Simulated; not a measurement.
{"formula": "KLiMn2F6", "space_group": "R3", "property": "refractive index and optical absorption", "method": {"name": "r²SCAN+U by independent particles, moved to HSE06's gap, without excitons, local fields, phonons or spin–orbit coupling", "program": "dft", "known_error": "We have no test on magnets, and in our tests on 54 other crystals with direct gaps over 1.2 eV, it missed the refractive index measured below the gap by 3% on average."}, "notes": ["In a magnet one shift for all transitions is crude, and those within an ion's own shell, which colour many such crystals, are missing.", "The onsets share the error of HSE06's gap. We have no test on such salts of divalent manganese, and in our tests on ten ionic halides without moments, to which it gave 4 to 6 eV, HSE06 was 1.1 to 2.6 eV narrower than the measured band gap.", "The remaining notes are on the crystal's structure and ground state.", "In our tests on five chlorides and bromides, the gap in r²SCAN with a U was up to 1.5 eV too narrow. We have tested no fluoride, whose gap may be several eV too narrow.", "r²SCAN+U can choose the wrong magnetic order, or give one to a crystal that really has none."], "structure": {"cell": {"a": 5.591, "c": 14.706}, "sites": [["K", "3a", 0, 0, 0], ["Li", "3a", 0, 0, 0.4512], ["Mn", "3a", 0, 0, 0.2527], ["Mn", "3a", 0, 0, 0.7656], ["F", "9b", 0.0232, 0.5646, 0.0219], ["F", "9b", 0.0246, 0.3338, 0.8453]], "relaxed_in": "r²SCAN+U (U = 1.7 eV on Mn)", "starting_structure": "a calculated one from the Alexandria database"}, "values": {"refractive_index_at_long_wavelengths": 1.46, "electronic_permittivity": 2.15, "refractive_index_at_589_nm": 1.47, "birefringence_at_long_wavelengths": 0.002, "birefringence_at_589_nm": 0.002, "abbe_number": 73, "onset_of_direct_absorption_at_1_per_μm_eV": 6.19, "onset_above_band_gap_eV": 0.95, "onset_of_direct_absorption_at_10_per_μm_eV": 6.86, "direct_absorption_at_589_nm_per_μm": 0, "efficiency_of_an_ideal_solar_cell_0.5_μm_thick_by_direct_absorption_percent": 0.0}, "ground_state": {"method": "r²SCAN+U", "program": "dft", "energy_above_hull_meV_per_atom": 60, "magnetic_order": "ferrimagnetic"}, "notes_on_the_results": {"notes": ["Every transition is moved up by 1.09 eV, which makes the least direct gap 5.31 eV, as in HSE06. The band gap in HSE06 is 5.24 eV, and without a phonon or the flip of a spin nothing is absorbed between the two.", "The transition across r²SCAN+U's least direct gap, at Γ, is weak: its Kane energy 2|p|²/m is 0.02 eV, as a mean over polarisations (0.03 across c and 0.00 along c). That is summed over the 2 transitions within about 0.03 eV of the lowest. The first transition at that point whose mean Kane energy is 1 eV or more lies 3.02 eV higher.", "Direct absorption that is under 1 per μm, but can still matter in a thick piece, begins at the least direct gap of 5.31 eV.", "Some polarisation reaches 1 per μm at 6.16 eV, and at 6.26 eV all of them do, a spread of 0.10 eV. By axis, it is first reached at 6.16 eV across c and 6.26 eV along c.", "Up to 12 eV, the mean ε₂, smoothed by 0.1 eV, has peaks of 0.40 at 7.1 eV, 0.87 at 8.1 eV and 1.8 at 10.2 eV.", "The remaining notes are on the crystal's structure and ground state.", "Its opposed Mn moments are equal, as in an antiferromagnet, and it counts as ferrimagnetic only because no symmetry relates their sites."]}, "run_times": {"this_property": ["HSE06 single point with band energies (10 atoms, 50 k-points, bands at 3 k-points, spin-polarised): 38 s on 16 vCPUs (Intel Xeon).", "r²SCAN+U single point with independent-particle optics (10 atoms, 7×7×7 k-mesh, 82 bands, k·p interpolation between the k-points, spin-polarised): 24 s on 16 vCPUs (AMD EPYC).", "r²SCAN+U single point with independent-particle optics (10 atoms, 7×7×7 k-mesh, 1 k-point for the optics, 28 empty bands, spin-polarised): 24 s on 16 vCPUs (Intel Xeon).", "Together these used 23 vCPU-minutes."]}}